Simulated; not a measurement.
{"formula": "Ba3CaTiWO9", "space_group": "P6_3mc", "property": "second-order optical susceptibility", "method": {"name": "r²SCAN perturbation theory to third order, for the electrons at low frequency with the ions held", "program": "The DFT code, with our own scripts for the figures over directions", "known_error": "In our tests on 17 crystals with gaps over 1.5 eV in r²SCAN, a main entry was typically 15% from the one measured with infrared light and at worst 3 times it, in NaNO₂, and small entries were far rougher."}, "notes": ["The response has local fields but no excitons, and keeps r²SCAN's own gap, which is about 3.4 eV on its k-mesh, though a mesh can miss the band edges.", "d is half of χ⁽²⁾, in Voigt's notation with x along a and z along c. Symmetry, and Kleinman's at low frequency, gives the entries that aren't listed, and all change sign in the inverted crystal.", "A powder's d is Kurtz and Perry's root mean square over orientations, which ignores phase matching. The largest d is a size, without its sign.", "Miller's ratio is the powder's d over the cube of the mean linear susceptibility.", "The values leave out spin–orbit coupling.", "The remaining notes are on the crystal's structure and ground state.", "In a wide-gap oxide of Ti, V, Nb, Ta, Mo or W, the gap in r²SCAN is typically 0 to 15% below the measured edge of absorption, by our tests."], "caution": "Some of these results are doubtful; see the notes after them.", "structure": {"cell": {"a": 5.927, "c": 14.751}, "sites": [["Ba", "2a", 0, 0, 0], ["Ba", "2b", "1/3", "2/3", 0.1365], ["Ba", "2b", "1/3", "2/3", 0.8444], ["Ca", "2a", 0, 0, 0.2436], ["Ti", "2b", "1/3", "2/3", 0.5977], ["W", "2b", "1/3", "2/3", 0.4038], ["O", "6c", 0.1749, 0.8251, 0.6527], ["O", "6c", 0.1781, 0.8219, 0.3379], ["O", "6c", 0.4817, 0.5183, 0.4902]], "relaxed_in": "r²SCAN", "starting_structure": "a calculated one from the Materials Project"}, "values": {"powder_d_pm_per_V": 0.83, "largest_d_with_pump_and_harmonic_polarised_alike_pm_per_V": 1.53, "light_polarised_for_that_d": "along c", "d_pm_per_V": {"d33": -1.53, "d31": 0.76}, "refractive_indices_for_light_polarised": {"across c": 2.02, "along c": 1.997}, "miller_ratio_pm_per_V": 0.029}, "ground_state": {"method": "r²SCAN", "program": "dft", "energy_above_hull_meV_per_atom": 20, "magnetic_order": "none"}, "notes_on_the_results": {"notes": ["A vibration at Γ is imaginary, at 75i cm⁻¹, so in r²SCAN the crystal would distort, unless zero-point motion or heat holds it. The values are for the structure as it stands."]}, "run_times": {"this_property": ["r²SCAN DFPT Raman tensors and χ⁽²⁾ with their ground state (30 atoms, 18 k-points, 50-point k-mesh for the density and further k-points of its own for the field's response): 6.8 min on 16 vCPUs (Intel Xeon)."]}}